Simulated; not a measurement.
{"material": "amorphous Sn₄₃In₃₉Ga₁₈ oxide", "family": "amorphous oxide semiconductors", "design": {"base": "Sn", "second": "In", "second_percent": 39, "third": "Ga", "third_percent": 18, "fourth": null, "fourth_percent": 0}, "nominal_atomic_percent": {"Ga": 6.63, "In": 14.36, "O": 63.17, "Sn": 15.84}, "method": "One cell of this glass, which learned potentials quenched from the melt and DFT then relaxed. One cell's values scatter about the glass's. Springs kept the hot anions from pairing. So fast a quench leaves more disorder than a real glass has, and the composition may really crystallise or unmix. VASP then calculated the cells in r²SCAN+rVV10 at one k-point, without spin. A cell counts as relaxed if no force is over 0.15 eV/Å. A learned potential proposes how the ions follow a strain or a field, and directions in which it slides are pinned. That can leave one cell's modulus a fifth too high. The moduli are Voigt's averages, an upper bound. Neighbours are counted within 1.32 times the cation's usual distance to its three nearest anions, and their means are over the cations. The mean bond length averages each kind of bond's median. The formation energy is from the elements' crystals and molecules, whose runs had their own cutoff and k-meshes, with no correction. The electrons' responses are plain r²SCAN's. ε∞ is from our DFT code, by perturbation theory on a 3×3×3 mesh, with the cells as VASP had relaxed them. The ions' part of κ is VASP's, with Born charges from a finite field at one k-point. The spectrum is VASP's, of independent electrons on a 3×3×3 mesh, with the empty bands raised by HSE06's shift. Tauc's line is fitted where α is 30,000 to 200,000 per cm, and no gap is given where it ends well below the cells' lowest transitions. The index is at 633 nm, from our DFT code's ε∞, with that spectrum's dispersion.", "check_against_measurements": {"summary": "Against measurements on dense films and bulk glasses of oxides and oxynitrides, this method's mean error, and its root-mean-square error in a change, were: density 1% low and 5% (45 cases); Young's modulus 18% low and 21% (29 cases); index 1% high and 3% (34 cases); dielectric constant κ 3% low and 37% (76 cases); Tauc gap 13% low and 23% (31 cases, and 1 with no value). Over amorphous materials of all sorts, they were 1% high and 2% for 50 bond lengths, and 1% high and 13% for 53 coordination numbers. No formation energy or thermal conductivity was compared. Those cases had ε∞ from VASP's finite field at one k-point, so the index and κ with our DFT code's ε∞ haven't been compared with measurements.", "properties": {"density": {"bar": "met", "least_change_taken_as_resolved": "12%"}, "Young's modulus": {"bar": "missed, with an error in a change of 21% (23% among films), against a bar of 11% and 64% for predicting no change", "least_change_taken_as_resolved": "26%"}, "refractive index": {"bar": "missed, with an error in a change of 4.1% among films, against a bar of 3.5% and 19% for predicting no change", "least_change_taken_as_resolved": "7%"}, "dielectric constant κ": {"bar": "missed, with an error in a change of 37% (45% among films), against a bar of 15% and 90% for predicting no change", "least_change_taken_as_resolved": "57%"}, "mean bond length": {"bar": "missed, with an error in a change of 2.7% among films, against a bar of 2% and 22% for predicting no change", "least_change_taken_as_resolved": "4%"}, "mean coordination number": {"bar": "missed, with an error in a change of 13% (15% among films), against a bar of 10% and 69% for predicting no change", "least_change_taken_as_resolved": "17%"}}}, "atoms_in_the_cell": {"Ga": 7, "In": 15, "O": 65, "Sn": 16}, "density_g_per_cm3": 6.444, "youngs_modulus_gpa": 111.89, "mean_coordination": 5.632, "mean_bond_length_angstrom": 2.084, "formation_energy_ev_per_atom": -1.81, "static_dielectric_constant": 15.825, "refractive_index": 2.11, "bulk_modulus_gpa": 109.201, "shear_modulus_gpa": 42.088, "electronic_dielectric_constant": 4.218, "hse06_gap_between_levels_at_gamma_ev": 2.203, "failures": [], "structure_from_the_learned_potential": {"cubic_cell_side_angstrom": 11.006, "positions_angstrom": {"Ga": [[3.008, 2.069, 2.444], [6.727, 10.787, 5.385], [2.002, 2.751, 6.076], [0.823, 3.858, 1.018], [5.233, 1.803, 10.728], [1.42, 10.16, 7.358], [10.086, 10.045, 9.199]], "In": [[7.686, 1.301, 8.296], [9.625, 1.109, 0.468], [0.528, 6.777, 8.349], [6.717, 1.869, 2.479], [3.722, 5.851, 6.681], [7.929, 4.169, 10.989], [2.059, 5.014, 3.952], [5.129, 6.41, 10.05], [1.84, 0.817, 10.911], [8.926, 7.709, 5.492], [3.276, 9.093, 9.541], [7.311, 7.36, 1.814], [10.933, 2.972, 9.016], [3.979, 9.7, 1.766], [5.101, 2.785, 5.007]], "O": [[3.587, 1.59, 0.687], [10.44, 6.749, 6.588], [2.431, 9.865, 0.316], [1.841, 2.9, 7.913], [4.636, 2.868, 2.889], [3.512, 1.388, 5.889], [0.092, 0.434, 9.926], [2.345, 5.744, 8.384], [5.69, 6.151, 1.036], [4.938, 9.091, 10.868], [2.871, 10.9, 8.426], [4.757, 4.936, 8.406], [2.478, 3.92, 2.046], [0.512, 1.819, 1.497], [9.805, 2.73, 5.18], [2.215, 9.566, 5.763], [5.824, 0.507, 9.264], [6.818, 6.661, 3.839], [7.109, 9.141, 8.6], [1.645, 2.029, 3.895], [3.691, 5.026, 10.84], [8.502, 10.971, 9.832], [4.097, 5.662, 3.301], [0.882, 6.663, 3.16], [7.209, 9.002, 5.354], [9.261, 5.687, 4.532], [4.642, 7.743, 8.485], [1.522, 3.101, 10.434], [8.073, 0.379, 6.468], [8.175, 4.352, 6.605], [9.512, 10.247, 1.274], [10.534, 10.237, 7.401], [1.546, 8.623, 8.481], [0.176, 5.524, 0.523], [5.355, 10.401, 6.681], [9.649, 1.945, 7.826], [6.302, 0.549, 0.793], [9.962, 0.392, 4.104], [7.185, 3.073, 9.272], [6.055, 0.884, 4.182], [7.598, 8.231, 10.934], [3.505, 0.319, 3.041], [8.762, 2.096, 2.145], [1.18, 9.888, 3.214], [9.984, 8.14, 9.3], [10.929, 4.136, 2.762], [7.586, 7.078, 7.139], [9.645, 3.041, 10.686], [5.751, 4.901, 6.0], [6.869, 3.409, 3.919], [7.203, 5.714, 9.496], [10.48, 4.852, 8.285], [4.181, 2.377, 9.234], [3.371, 3.976, 5.505], [0.888, 4.178, 5.533], [1.03, 0.919, 6.165], [10.521, 8.79, 4.782], [5.919, 2.285, 7.006], [2.23, 6.606, 5.435], [5.78, 8.73, 2.528], [8.388, 5.5, 1.509], [3.27, 8.415, 3.348], [4.772, 7.509, 5.797], [6.04, 3.278, 0.728], [9.281, 7.827, 2.588]], "Sn": [[10.22, 6.017, 2.223], [9.983, 0.896, 6.145], [8.15, 7.451, 9.092], [7.382, 5.015, 4.792], [2.218, 0.171, 4.554], [4.535, 4.562, 1.651], [6.525, 4.214, 7.778], [10.186, 9.681, 2.982], [10.154, 4.724, 6.253], [4.443, 0.968, 7.701], [10.453, 2.272, 3.319], [1.51, 8.137, 4.411], [2.959, 4.0, 9.238], [6.002, 8.473, 7.024], [6.709, 10.016, 10.468], [4.931, 7.422, 3.811]]}}, "structure_relaxed_by_dft": {"cubic_cell_side_angstrom": 10.989, "positions_angstrom": {"Ga": [[2.98, 2.066, 2.431], [6.71, 10.771, 5.362], [1.999, 2.747, 6.054], [0.807, 3.868, 0.994], [5.234, 1.8, 10.703], [1.398, 10.144, 7.342], [10.064, 10.025, 9.183]], "In": [[7.664, 1.284, 8.29], [9.629, 1.109, 0.465], [0.515, 6.752, 8.401], [6.699, 1.869, 2.467], [3.72, 5.868, 6.684], [7.93, 4.152, 10.979], [2.068, 5.01, 3.948], [5.112, 6.416, 10.048], [1.869, 0.826, 10.83], [8.93, 7.71, 5.52], [3.261, 9.07, 9.521], [7.304, 7.347, 1.815], [10.926, 2.935, 8.997], [3.988, 9.707, 1.751], [5.096, 2.795, 5.003]], "O": [[3.591, 1.577, 0.684], [10.425, 6.748, 6.623], [2.442, 9.865, 0.307], [1.844, 2.886, 7.895], [4.615, 2.874, 2.89], [3.509, 1.378, 5.869], [0.096, 0.447, 9.885], [2.338, 5.74, 8.382], [5.69, 6.13, 1.037], [4.933, 9.014, 10.835], [2.848, 10.897, 8.432], [4.752, 4.922, 8.405], [2.46, 3.925, 2.039], [0.537, 1.797, 1.504], [9.782, 2.723, 5.168], [2.228, 9.542, 5.762], [5.795, 0.483, 9.255], [6.804, 6.643, 3.825], [7.094, 9.124, 8.587], [1.635, 2.033, 3.909], [3.687, 5.008, 10.831], [8.486, 10.95, 9.831], [4.09, 5.668, 3.288], [0.897, 6.655, 3.141], [7.206, 8.984, 5.338], [9.256, 5.696, 4.535], [4.623, 7.715, 8.445], [1.533, 3.092, 10.413], [8.051, 0.372, 6.46], [8.173, 4.348, 6.612], [9.51, 10.232, 1.269], [10.484, 10.2, 7.372], [1.523, 8.612, 8.488], [0.189, 5.561, 0.502], [5.335, 10.389, 6.67], [9.622, 1.939, 7.81], [6.274, 0.515, 0.808], [9.922, 0.383, 4.094], [7.161, 3.045, 9.286], [6.035, 0.898, 4.169], [7.592, 8.208, 10.917], [3.504, 0.321, 3.039], [8.744, 2.092, 2.134], [1.179, 9.893, 3.214], [9.962, 8.118, 9.298], [10.884, 4.133, 2.73], [7.556, 7.057, 7.13], [9.673, 3.056, 10.693], [5.75, 4.902, 6.002], [6.866, 3.422, 3.898], [7.191, 5.689, 9.476], [10.472, 4.827, 8.295], [4.164, 2.368, 9.213], [3.373, 3.983, 5.509], [0.878, 4.173, 5.509], [1.022, 0.899, 6.165], [10.521, 8.762, 4.773], [5.908, 2.286, 7.003], [2.226, 6.6, 5.43], [5.787, 8.745, 2.519], [8.391, 5.5, 1.49], [3.266, 8.414, 3.325], [4.762, 7.513, 5.773], [6.037, 3.265, 0.735], [9.279, 7.828, 2.561]], "Sn": [[10.211, 6.021, 2.216], [9.956, 0.891, 6.129], [8.13, 7.43, 9.077], [7.376, 5.016, 4.798], [2.229, 0.167, 4.552], [4.521, 4.555, 1.652], [6.524, 4.209, 7.784], [10.175, 9.664, 2.978], [10.146, 4.727, 6.26], [4.425, 0.967, 7.688], [10.437, 2.265, 3.308], [1.521, 8.127, 4.395], [2.959, 3.998, 9.218], [5.987, 8.467, 7.008], [6.691, 9.986, 10.459], [4.929, 7.427, 3.791]]}}, "run_times": ["melt and quench on the learned potential PET-MAD-S 1.6, 3 runs (98 to 103 atoms): 2,195 to 3,786 s each on 16 vCPUs (AMD EPYC, Intel Xeon).", "r²SCAN response to a field in our DFT code, 4 runs (98 to 103 atoms): 29 to 32 s each on one H100."]}